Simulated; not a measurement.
{"formula": "Mg3Ag6Zn", "space_group": "P2_1/m", "property": "relaxed structure and formation energy", "method": {"name": "r²SCAN", "program": "dft", "known_error": "On alloys and other crystals with few anions or none in our tests, it missed measured formation enthalpies by 0.05 eV per atom and volumes by 1.5% on average. Its competing phases and elements may have used any of our builds. Put on one zero, their energies agreed within 0.13 meV per atom in nine of ten, but about one magnetic run in fifty ended in another state."}, "notes": ["A learned potential took the relaxation's first steps, and DFT finished it. No distortion of lower symmetry was looked for, except any that an order of spins or orbitals brings, so the crystal may be unstable against one.", "The hull is built from a list of measured and predicted phases of these elements, in the same method. Most of those were relaxed by a learned potential and then loosely by DFT, which in a few left the potential's cell as it was.", "In our tests the cohesive energies of 22 transition metals missed by 0.4 eV per atom on average, and a compound carries its elements' errors in proportion.", "The states at the Fermi level are averaged over about 0.1 eV.", "A label such as Mg1 counts that element's sites, in the structure's order.", "The formation energy is relative to hcp Mg, fcc Ag and hcp Zn.", "Our list of phases has no other structure of this formula, so none was compared."], "structure": {"cell": {"a": 7.846, "b": 4.676, "c": 9.955, "beta": 108.46}, "sites": [["Mg", "2e", 0.0473, 0.25, 0.3913], ["Mg", "2e", 0.2672, 0.25, 0.9934], ["Mg", "2e", 0.8563, 0.25, 0.7857], ["Ag", "2e", 0.165, 0.25, 0.6863], ["Ag", "2e", 0.3627, 0.25, 0.2998], ["Ag", "2e", 0.5544, 0.25, 0.8716], ["Ag", "2e", 0.6574, 0.25, 0.177], ["Ag", "2e", 0.74, 0.25, 0.4857], ["Ag", "2e", 0.9628, 0.25, 0.0859], ["Zn", "2e", 0.4545, 0.25, 0.5874]], "relaxed_in": "r²SCAN", "before_relaxation": {"source": "a calculated one from the Alexandria database", "space_group": "P2_1/m", "cell": {"a": 7.805, "b": 4.745, "c": 10.292, "beta": 110.72}, "sites": [["Mg", "2e", 0.0502, 0.25, 0.3828], ["Mg", "2e", 0.2731, 0.25, 0.9857], ["Mg", "2e", 0.8586, 0.25, 0.7813], ["Ag", "2e", 0.1636, 0.25, 0.6773], ["Ag", "2e", 0.3659, 0.25, 0.2911], ["Ag", "2e", 0.5581, 0.25, 0.8669], ["Ag", "2e", 0.664, 0.25, 0.1728], ["Ag", "2e", 0.7492, 0.25, 0.4824], ["Ag", "2e", 0.9682, 0.25, 0.0796], ["Zn", "2e", 0.458, 0.25, 0.5802]]}}, "values": {"formation_energy_eV_per_atom": -0.135, "energy_above_hull_meV_per_atom": 15, "cohesive_energy_eV_per_atom": 2.52, "band_gap_eV": 0.0, "states_at_fermi_level_per_eV_per_atom": 0.27, "unenhanced_sommerfeld_coefficient_mJ_per_K2_per_mol_of_atoms": 0.65, "density_g_per_cm3": 7.53, "volume_Å3_per_atom": 17.32, "magnetic_order": "none", "dimensions_of_bonding": 3, "is_polar": false, "nearest_neighbours_Å": {"Ag–Zn": 2.69, "Mg–Ag": 2.76, "Ag–Ag": 2.82}, "neighbours": {"Mg1": "9 Ag at 2.79 to 3.13 Å, 2 Mg at 3.16 Å and 1 Zn at 3.17 Å", "Mg2": "11 Ag at 2.82 to 3.05 Å and 1 Mg at 3.23 Å", "Mg3": "8 Ag at 2.76 to 2.89 Å, 1 Zn at 3.15 Å and 3 Mg (2 at 3.16 and 1 at 3.23 Å)", "Ag1": "1 Zn at 2.75 Å, 5 Mg at 2.79 to 2.90 Å and 6 Ag at 2.84 to 3.30 Å", "Ag2 and Ag5": "3 Zn at 2.72 to 2.79 Å, 4 Mg at 2.83 to 2.91 Å and 5 Ag at 2.93 to 3.30 Å", "Ag3": "1 Zn at 2.69 Å, 4 Mg (1 at 2.76, 2 at 2.84 and 1 at 2.88 Å) and 7 Ag at 2.82 to 3.24 Å [anticuboctahedron]", "Ag4": "8 Ag at 2.82 to 2.94 Å and 4 Mg (1 at 3.03, 2 at 3.05 and 1 at 3.13 Å) [anticuboctahedron]", "Ag6": "5 Ag at 2.82 to 3.24 Å and 7 Mg at 2.82 to 2.91 Å", "Zn": "8 Ag at 2.69 to 2.79 Å, 2 Zn at 3.13 Å and 2 Mg at 3.15 and 3.17 Å"}, "lowest_mixture_of_other_formulas": [{"formula": "MgAg3", "space_group": "Cmcm", "share_of_atoms": 0.6, "formation_energy_eV_per_atom": -0.13, "structure_is_by_analogy": true}, {"formula": "MgAgZn", "space_group": "Imma", "share_of_atoms": 0.3, "formation_energy_eV_per_atom": -0.17, "structure_is_by_analogy": true}, {"formula": "MgAg", "space_group": "Pm-3m", "share_of_atoms": 0.1, "formation_energy_eV_per_atom": -0.211, "structure_is_from": "the Materials Project"}], "energy_above_that_mixture_meV_per_atom": 15}, "notes_on_the_results": {"notes": ["No lower state came from starting with parallel spins."]}, "run_times": {"relaxation_and_ground_state": ["The learned potential PET-MAD, first guess at the structure, which DFT may not use (20 atoms): 15 s on 4 vCPUs (AMD EPYC).", "r²SCAN single point (20 atoms, 36 k-points, spin-polarised): 83 s on 4 vCPUs (Intel Xeon).", "r²SCAN single point, 4 runs (20 atoms): from 7 s (96 k-points, light settings) to 50 s (96 k-points, spin-polarised, light settings) on 16 vCPUs, summing to 97 s.", "r²SCAN relaxation, 2 runs (20 atoms): 28 s (120 k-points, 7 steps) and 35 s (270 k-points, 6 steps) on 16 vCPUs (AMD EPYC).", "r²SCAN single point with band energies (20 atoms, 140 k-points, bands at 216 k-points): 27 s on 16 vCPUs (AMD EPYC).", "Together these used 56 vCPU-minutes."]}}